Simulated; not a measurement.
{"title": "CF₂ inserting into the Si–O back bond of (*O)₂SiF₂, on α-quartz SiO₂(0001) with 9.7 F per nm²", "sort": "insertion into a back bond", "process": "chemical etching, by neutral molecules or atoms in a vacuum, with no ions, light or solvent", "equation": "(*O)₂SiF₂ + CF₂(g) → (*O)SiF₂–CF₂–*O", "notation": "A star marks an atom that is bound to the rest of the solid, a dot a dangling bond, and (g) one molecule or atom in the gas.", "surface": "α-quartz SiO₂(0001) with 9.7 F per nm².", "molecules": ["CF₂, difluorocarbene"], "series": [{"series": "An insertion into one of a surface atom's bonds (the etchant: CF₂; the atom's end groups: F₂; the atom's bonds to the solid: 2; the kind of bond: one to the solid)", "what_changes": "the surface and its site", "here": "α-quartz SiO₂(0001) with 9.7 F per nm²; site 1; (*O)₂SiF₂; bond to *O (a back bond)"}, {"series": "An insertion into one of a surface atom's bonds (the etchant: CF₂; the surface: α-quartz SiO₂(0001) with 9.7 F per nm²; the site: 1; the atom's end groups at first: F₂; the kind of bond: one to the solid; the earlier steps' gas: HF)", "what_changes": "the number of earlier steps on that atom", "here": "0, (*O)₂SiF₂, bond to *O (a back bond)"}], "method": {"slab": "The slab was cut from the bulk crystal, with five planes of Si. Its lowest layers are held at the bulk's places, and their cut bonds are capped with OH. Its top was annealed with the learned potential PET-MAD-S 1.6, and r²SCAN+rVV10 then chose among several forms. For this record DFT relaxed all but the 56 held atoms of the slab's 133 (Si₃₅H₁₄O₇₀F₁₄), in a periodic cell of 12.88 by 12.88 Å at 120° (1.44 nm²) that is 25 Å high. The cell's sides and the held atoms' places were set beforehand, with our DFT code, another plane-wave PAW code.", "dft": "Plane-wave PAW DFT in VASP 6.6.1, with a cutoff of 500 eV, the Γ point alone, Gaussian smearing of 0.01 eV and a dipole correction. Each gas is one molecule in a box, at the same cutoff. The PAW datasets are VASP's C_GW_new, F_GW_new, H_GW, O_GW_new and Si, whose projectors are applied in real space on slabs. Structures were converged on r²SCAN+rVV10's own forces, to 0.03 eV/Å unless a doubt says otherwise, by our optimiser, in which a learned potential only chooses the next point. Each energy is then a single point from a fresh start, with its total moment held at a whole number. Where a closed shell on a slab had orbitals that polarise easily, or a narrow gap, a start with opposed moments was tried too, and a triplet if that won, if the gap was narrow or, in r²SCAN+rVV10, if one atom had filled and empty levels close together. A molecule with a small gap was tried at other total moments. Other methods began from r²SCAN+rVV10's moments, and on a slab kept an open shell's total. The lowest state is given, and that search can miss a lower one. The values in HSE06-D3(BJ), rev-vdW-DF2 and RPBE are such single points on r²SCAN+rVV10's structures, and not those methods' own minima or saddles. RPBE has no dispersion term, so can put a state that dispersion binds, as it does a large adsorbed molecule, far too high. Short launches in RPBE start each run, seed its spins, and print the charges of r²SCAN+rVV10's orbitals, which they then hold still. Their energies and forces, of which VASP can warn, aren't used. HSE06's exact exchange is on VASP's coarser grid (PRECFOCK = Fast), which by an estimate puts about 1% of such cases off by 0.02 to 0.05 eV, or over 10% of a small value.", "search": "Paths were searched with the potential PET-MAD (PET-MAD-S 1.6, learned from r²SCAN without spin), with D3(BJ) added. From 2 choices of reacting atoms it relaxed 101 poses with the bonds half made, tried to climb from 7 of them to saddles, and drove the bonds from 10 other starts, and found 10 paths, repeats included. 5 of the lowest paths were then tried in DFT. The record gives one that runs downhill from the gas if there is one, and otherwise the lowest, preferring those without side reactions. Each saddle has a negative curvature in DFT, and was followed down on both sides. A lower path, or another reaction altogether, may exist. Any barrier between the gas and the path's start wasn't searched for in DFT. Beside those counts, a second search from 24 new starts, with another learned potential, offered DFT two further paths. The path that is given came from it. The lowest product was also sought by a second search, from new starts.", "clusters": "A value “on a cluster” is the slab's in HSE06-D3(BJ), plus the named method's less HSE06-D3(BJ)'s on CH4F4O2Si2, which is cut from each structure around the reacting atoms, with H on its 4 cut bonds. A gas is its own cluster. Those runs are PySCF's, all-electron and scalar-relativistic (X2C), with density fitting and no counterpoise correction. The functionals are in x2c-TZVPPall with added diffuse functions, and the VV10 and rVV10 terms are evaluated on densities that were converged without them. CCSD(T) is on restricted Hartree–Fock orbitals in x2c-TZVPPall, with a frozen core, and without the empty natural orbitals that MP2 and HSE06 hardly fill. MP2 adds those orbitals and the step to x2c-QZVPPall with diffuse functions, without extrapolating. Whatever the cluster leaves out, such as most of a molecule's binding by dispersion, stays the hybrid's. As a test of the cut, the change from r²SCAN+rVV10 to HSE06-D3(BJ) in the barrier differs by 0.09 eV between cluster and slab, or 12% of that value. In six steps of deposition, ωB97M-V's values on a cluster lay a mean 0.07 eV (6%) from its values on the whole slab in our DFT code, mostly binding more, and 0.19 eV (25%) for one adsorption.", "zero_point_terms": "They are harmonic, from the vibrations of 9 atoms at and around the reacting bonds, with all the others held. DFT's are from central differences of 0.03 Å, which soften the turning of an X–H, so that a free H₂'s or HF's reads up to about 200i cm⁻¹. "}, "known_errors": ["Where 17 saddles from the same search were set against experiments, mostly for small molecules on silicon and metals, r²SCAN+rVV10's energy from the gas was off by 0.38 eV on average (70% of their mean size), and too low in 16. Against seven measured activation energies of eliminations from silanes, halodisilanes and germanes in the gas, r²SCAN+rVV10 with zero-point terms was off by 0.18 eV on average (8%), and missed our mark on the changes between like reactions (0.28 eV off, or about 100% of their mean size). On those molecules ωB97M-V (7%) and CCSD(T) (5%) met our marks. These checks, and any counts of repeated searches, are from calculations in our DFT code, another code. The quickest 26 of 28 steps that were searched afresh in both codes had the same sort of outcome, though in one a search found only a part of the path. Their r²SCAN+rVV10 barriers and other energies differed by a mean 0.018 eV (under 2%), and by at most 0.05 eV but for two reaction energies (0.13 and 0.28 eV), whose searches probably found different products. The other 2 weren't compared.", "In a random 44 steps with a whole barrier, a harder search from another seed moved that by a mean 0.04 eV (3%), and lowered no highest saddle by over 0.05 eV, but in two it found only a barrier 0.3 or 0.5 eV (5 or 48%) higher. Of eight with a partial or stray path, it lowered one by 1.05 eV (75% of those barriers' mean). Of 11 with no barrier, it gave a saddle in one. ", "Energies are electronic ones, extrapolated to no smearing, with no zero-point, thermal or entropy terms and no spin–orbit coupling. They hold for this slab and coverage, and the slab's size wasn't varied for this case."], "reacting_bonds": {"mechanism_searched": "The bond parts, and CF₂ bridges its two atoms.", "site_and_mechanism": "directly", "bonds_to_form": ["Si85–C134", "O78–C134"], "bonds_to_break": ["Si85–O78"]}, "outcome": "One saddle was found on the path.", "values": [{"quantity": "barrier", "definition": "The energy of the saddle less that of the path's start.", "eV": {"r²SCAN+rVV10": 0.7, "CCSD(T) on a cluster": 1.15, "HSE06-D3(BJ)": 0.83, "rev-vdW-DF2": 0.71, "RPBE": 1.14, "ωB97M-V on a cluster": 1.06}, "agreement": "The slab's 3 methods with dispersion span 0.13 eV, or 19% of r²SCAN+rVV10's value.", "zero_point_term_to_add_eV": {"r²SCAN+rVV10": 0.04}}, {"quantity": "saddle's energy from the gas", "definition": "The energy of the saddle less that of the reactants apart. It's negative where the saddle lies below the gas's level.", "eV": {"r²SCAN+rVV10": 0.45, "CCSD(T) on a cluster": 0.98, "HSE06-D3(BJ)": 0.64, "rev-vdW-DF2": 0.53, "RPBE": 1.25, "ωB97M-V on a cluster": 0.86}, "agreement": "The slab's 3 methods with dispersion agree on the sign, and span 0.19 eV, or 42% of r²SCAN+rVV10's value. RPBE, without dispersion, has the same sign as r²SCAN+rVV10.", "zero_point_term_to_add_eV": {"r²SCAN+rVV10": 0.07}}, {"quantity": "reverse barrier", "definition": "The energy of the saddle less that of the path's end.", "eV": {"r²SCAN+rVV10": 1.15, "CCSD(T) on a cluster": 1.22, "HSE06-D3(BJ)": 1.24, "rev-vdW-DF2": 1.13, "RPBE": 1.18, "ωB97M-V on a cluster": 1.2}, "agreement": "The slab's 3 methods with dispersion span 0.11 eV, or 10% of r²SCAN+rVV10's value.", "zero_point_term_to_add_eV": {"r²SCAN+rVV10": -0.05}}, {"quantity": "largest rise", "definition": "Each method's own largest rise from one state to a later one, between the reactants and the products, among the states that it calculated. In r²SCAN+rVV10 it's from the path's start to the saddle.", "eV": {"r²SCAN+rVV10": 0.7, "CCSD(T) on a cluster": 1.15, "HSE06-D3(BJ)": 0.83, "rev-vdW-DF2": 0.71, "RPBE": 1.25, "ωB97M-V on a cluster": 1.06}, "agreement": "The slab's 3 methods with dispersion span 0.13 eV, or 19% of r²SCAN+rVV10's value.", "zero_point_term_to_add_eV": {"r²SCAN+rVV10": 0.04}}, {"quantity": "adsorption energy", "definition": "The energy of the path's start less that of the reactants apart. It's negative where the gas binds, before it reacts. Only places near the reacting sites were searched.", "eV": {"r²SCAN+rVV10": -0.26, "CCSD(T) on a cluster": -0.18, "HSE06-D3(BJ)": -0.19, "rev-vdW-DF2": -0.19, "RPBE": 0.11, "ωB97M-V on a cluster": -0.2}, "agreement": "The slab's 3 methods with dispersion agree on the sign, and span 0.07 eV, or 27% of r²SCAN+rVV10's value. RPBE, without dispersion, has the opposite sign to r²SCAN+rVV10.", "zero_point_term_to_add_eV": {"r²SCAN+rVV10": 0.03}}, {"quantity": "reaction energy", "definition": "The energy of the path's end less that of the reactants apart. It's negative where the step releases energy. The product is the minimum in which this path ends, and may not be the lowest.", "eV": {"r²SCAN+rVV10": -0.7, "CCSD(T) on a cluster": -0.24, "HSE06-D3(BJ)": -0.6, "rev-vdW-DF2": -0.6, "RPBE": 0.07, "ωB97M-V on a cluster": -0.34}, "agreement": "The slab's 3 methods with dispersion agree on the sign, and span 0.10 eV, or 14% of r²SCAN+rVV10's value. RPBE, without dispersion, has the opposite sign to r²SCAN+rVV10.", "zero_point_term_to_add_eV": {"r²SCAN+rVV10": 0.12}}], "rate_constants": {"about": "log₁₀ of rates in s⁻¹ over one saddle at one site, by harmonic transition-state theory. Each takes its method's energies, and r²SCAN+rVV10's quantum vibrations of the atoms that the zero-point terms cover, with those under 50 cm⁻¹ raised to that. The spread is that of the methods with dispersion. It isn't the whole error, since tunnelling, other paths, anharmonic motion and the other atoms' entropy are left out. None is given where a barrier is too low for the theory, or from a molecule that the method binds by under 3kT. They haven't been checked against measurements, and aren't rates of growth or etching.", "tables": [{"of": "From the gas over the saddle. It's for a free site and an ideal gas at 1 Torr, and holds while adsorbed molecules mostly desorb again. None is given where they would mostly fill the site.", "rates": [{"celsius": 25, "log10_per_second": {"r²SCAN+rVV10": -8.4, "CCSD(T) on a cluster": -17.3, "HSE06-D3(BJ)": -11.6, "rev-vdW-DF2": -9.7, "RPBE": -21.9, "ωB97M-V on a cluster": -15.4}, "spread_in_decades": 8.9}, {"celsius": 250, "log10_per_second": {"r²SCAN+rVV10": -4.6, "CCSD(T) on a cluster": -9.7, "HSE06-D3(BJ)": -6.4, "rev-vdW-DF2": -5.3, "RPBE": -12.3, "ωB97M-V on a cluster": -8.6}, "spread_in_decades": 5.1}, {"celsius": 600, "log10_per_second": {"r²SCAN+rVV10": -2.4, "CCSD(T) on a cluster": -5.4, "HSE06-D3(BJ)": -3.5, "rev-vdW-DF2": -2.8, "RPBE": -7.0, "ωB97M-V on a cluster": -4.8}, "spread_in_decades": 3.0}]}, {"of": "From the path's start over the saddle. The molecule can desorb instead, so this doesn't rank gases by how readily they react.", "rates": [{"celsius": 25, "log10_per_second": {"r²SCAN+rVV10": -1.6, "CCSD(T) on a cluster": -9.2, "HSE06-D3(BJ)": -3.7, "rev-vdW-DF2": -1.7, "RPBE": null, "ωB97M-V on a cluster": -7.7}, "spread_in_decades": 7.6}, {"celsius": 250, "log10_per_second": {"r²SCAN+rVV10": 3.6, "CCSD(T) on a cluster": -0.8, "HSE06-D3(BJ)": 2.4, "rev-vdW-DF2": 3.5, "RPBE": null, "ωB97M-V on a cluster": 0.1}, "spread_in_decades": 4.4}]}, {"of": "Backwards from the path's end over the saddle.", "rates": [{"celsius": 25, "log10_per_second": {"r²SCAN+rVV10": -5.9, "CCSD(T) on a cluster": -7.1, "HSE06-D3(BJ)": -7.5, "rev-vdW-DF2": -5.6, "RPBE": -6.5, "ωB97M-V on a cluster": -6.8}, "spread_in_decades": 1.9}, {"celsius": 250, "log10_per_second": {"r²SCAN+rVV10": 2.3, "CCSD(T) on a cluster": 1.6, "HSE06-D3(BJ)": 1.4, "rev-vdW-DF2": 2.4, "RPBE": 1.9, "ωB97M-V on a cluster": 1.8}, "spread_in_decades": 1.0}, {"celsius": 600, "log10_per_second": {"r²SCAN+rVV10": 6.6, "CCSD(T) on a cluster": 6.2, "HSE06-D3(BJ)": 6.1, "rev-vdW-DF2": 6.7, "RPBE": 6.4, "ωB97M-V on a cluster": 6.3}, "spread_in_decades": 0.6}]}]}, "notes": ["Where two minima follow each other on the path, the saddle between them wasn't located. They can differ in conformation or in bonding.", "A separate search over sites and conformers found no product of this equation alone that lies more than 0.05 eV below this path's."], "states": {"about": "All of these are r²SCAN+rVV10's, unless a key names another method. An atom's number is its place in the cell, and a bonded neighbour is any atom within about 1.3 times the sum of the covalent radii, which at a saddle can be a mere contact. Energies count from the surface before the step, with any arriving gas far away. An imaginary wavenumber is from DFT's curvature along a direction that the optimiser's model gave, so its size is roughly a lower limit. Stiff vibrations are the harmonic ones above 1300 cm⁻¹, of the atoms around the reacting bonds alone. A slab's gap and edges are those of the whole thin slab at its k-points, surface states and underside included, so they aren't the material's own. Where a molecule has no bound empty level, its LUMO is a state of its box. The dipole is the whole cell's, and is positive where its positive end is on top. Bader's charges are from VASP's smooth valence density, in basins that critic2 found, and in tests lay up to 0.23 e from those of our DFT code (about 6% of Si's, and 10% of H's). ", "in_order": [{"state": "the surface before the step", "is": "a minimum", "lengths_Å": {"Si85–O78": 1.6}, "bonded_neighbours_Å": {"O78": "Si85 1.60, Si66 1.61", "Si85": "F120 1.56, F133 1.57, O78 1.60, O77 1.61"}, "bader_charges_e": {"O78": -1.62, "Si85": 3.27}, "gap_eV": {"r²SCAN+rVV10": 6.57, "HSE06-D3(BJ)": 7.75}, "band_edges_from_the_vacuum_eV": {"r²SCAN+rVV10": {"highest_filled": -9.36, "lowest_empty": -2.79}, "HSE06-D3(BJ)": {"highest_filled": -10.33, "lowest_empty": -2.58}}, "dipole_e_Å": -0.83, "angles_deg": {"Si85–O78–Si66": 142}}, {"state": "the arriving gas", "is": "a molecule of CF₂", "bonded_neighbours_Å": {"C134": "F136 1.31, F135 1.31"}, "bader_charges_e": {"C134": 1.35}, "homo_lumo_gap_eV": {"r²SCAN+rVV10": 4.25, "HSE06-D3(BJ)": 5.7}}, {"state": "the path's start", "is": "a minimum", "energy_eV": -0.26, "lengths_Å": {"Si85–C134": 3.14, "O78–C134": 3.17, "Si85–O78": 1.6}, "bonded_neighbours_Å": {"O78": "Si85 1.60, Si66 1.61", "Si85": "F120 1.57, F133 1.58, O78 1.60, O77 1.62", "C134": "F136 1.30, F135 1.30"}, "bader_charges_e": {"O78": -1.62, "Si85": 3.28, "C134": 1.37, "sum over the atoms from the gas": 0.03}, "gap_eV": {"r²SCAN+rVV10": 4.35, "HSE06-D3(BJ)": 5.82}, "dipole_e_Å": -0.68}, {"state": "intermediate 1", "is": "a minimum", "energy_eV": -0.23, "lengths_Å": {"Si85–C134": 2.22, "O78–C134": 2.59, "Si85–O78": 1.62}}, {"state": "the saddle", "is": "a saddle", "energy_eV": 0.45, "lengths_Å": {"Si85–C134": 1.88, "O78–C134": 1.65, "Si85–O78": 1.89}, "angles_deg": {"O78–Si85–C134": 52, "Si85–O78–C134": 64}, "imaginary_wavenumber_per_cm": 231, "stiff_vibrations_per_cm": [1341], "bonded_neighbours_Å": {"O78": "C134 1.65, Si66 1.65, Si85 1.89", "Si85": "F120 1.59, F133 1.59, O77 1.65, O78 1.89, C134 1.88", "C134": "F136 1.31, F135 1.31, O78 1.65, Si85 1.88"}, "bader_charges_e": {"O78": -1.38, "Si85": 3.23, "C134": 1.15, "sum over the atoms from the gas": -0.18}, "gap_eV": {"r²SCAN+rVV10": 6.05, "HSE06-D3(BJ)": 7.14}, "dipole_e_Å": -0.76}, {"state": "the path's end", "is": "a minimum", "energy_eV": -0.7, "lengths_Å": {"Si85–C134": 1.9, "O78–C134": 1.36, "Si85–O78": 2.73}, "bonded_neighbours_Å": {"O78": "C134 1.36, Si66 1.62", "Si85": "F120 1.57, F133 1.57, O77 1.61, C134 1.90", "C134": "O78 1.36, F135 1.36, F136 1.37, Si85 1.90"}, "bader_charges_e": {"O78": -1.42, "Si85": 3.16, "C134": 1.21, "sum over the atoms from the gas": -0.1}, "gap_eV": {"r²SCAN+rVV10": 6.19, "HSE06-D3(BJ)": 7.29}, "dipole_e_Å": -0.87}]}, "structures": {"about": "Positions in Å of the reacting groups and the atoms that hold them, with the vacuum along +z. The minima and saddles are r²SCAN+rVV10's. The slab is periodic in its plane, so two bonded atoms may be printed a cell apart.", "the path's start": "Si66 -2.34 12.11 12.49; O77 -5.02 10.08 13.06; O78 -2.73 11.12 13.69; Si85 -3.94 10.23 14.26; F120 -4.69 10.88 15.48; F133 -3.43 8.80 14.66; C134 -2.00 10.51 16.72; F135 -1.19 11.42 17.18; F136 -2.00 9.56 17.62", "the saddle": "Si66 -2.35 12.10 12.52; O77 -5.05 10.12 13.10; O78 -2.78 11.02 13.70; Si85 -4.22 10.10 14.52; F120 -5.39 10.43 15.54; F133 -3.71 8.60 14.65; C134 -2.76 10.95 15.35; F135 -2.67 12.16 15.83; F136 -1.67 10.30 15.67", "the path's end": "Si66 -2.33 12.07 12.47; O77 -5.29 10.05 13.35; O78 -2.56 10.82 13.49; Si85 -4.84 10.28 14.88; F120 -5.60 11.47 15.56; F133 -5.09 9.01 15.77; C134 -2.96 10.58 14.76; F135 -2.47 11.53 15.60; F136 -2.37 9.40 15.13"}, "notes_on_the_results": {"doubts": ["Its highest filled level lies at its back."]}, "run_times": ["search for the step's paths with the learned potential PET-MAD and D3(BJ) (136 atoms): 2,062 s on 16 vCPUs (Intel Xeon).", "starts for a second search with the learned potential PET-MAD and D3(BJ) (136 atoms): 397 s on 8 vCPUs (AMD EPYC).", "searches for saddles and their ends with a learned potential, and not DFT (136 atoms): 36 s on one shared H100.", "single points on a second search's paths with the learned potential PET-MAD and D3(BJ) (136 atoms): 96 s on 4 vCPUs (AMD EPYC).", "search for the lowest product with the learned potential PET-MAD and D3(BJ) (136 atoms): 795 s on 16 vCPUs (AMD EPYC).", "first guesses at the step's saddles with the learned potential PET-MAD and D3(BJ) (136 atoms): 611 s on 16 vCPUs (AMD EPYC).", "relaxations with a learned potential, and not DFT (136 atoms): 74 s on one shared H100.", "checks of the proposed structures with the learned potential PET-MAD and D3(BJ) (136 atoms): 21 s on 8 vCPUs (Intel Xeon).", "single points of a molecule or a capped cluster in HSE06-D3(BJ), ωB97M-V, r²SCAN+rVV10, in a triple-zeta basis, in PySCF, 5 runs (3 to 13 atoms): 28 to 122 s each on 8 vCPUs (AMD EPYC).", "CCSD(T) of a molecule or a capped cluster in a triple-zeta basis, with MP2 in a quadruple-zeta one, in PySCF, 2 runs (3 to 10 atoms): 13 to 114 s each on 8 vCPUs (AMD EPYC).", "CCSD(T) of a molecule or a capped cluster in a triple-zeta basis, with MP2 in a quadruple-zeta one, in PySCF, 3 runs (13 atoms): 357 to 464 s each on 16 vCPUs (AMD EPYC, Intel Xeon)."]}